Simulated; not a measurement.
{"formula": "Ti3Bi2", "space_group": "R-3m", "property": "magnetic ground state among collinear orders", "method": {"name": "r²SCAN", "program": "dft", "known_error": "On metals with no moment on V to Ni or in an f shell in our tests, it told rightly whether a magnet has a net moment or is an antiferromagnet in 4 of 7, gave moments to 7 of 18 that have no magnetic order, and made weak magnets' moments several times too large. Its competing phases and elements may have used any of our builds. Put on one zero, their energies agreed within 0.13 meV per atom in nine of ten, but about one magnetic run in fifty ended in another state."}, "notes": ["The moments are spins alone, and a site's is that within a sphere whose radius is about 0.4 of its atom's shortest bond.", "The values with spin–orbit coupling rest on a further run, with no atom moved and the spins started along c. All the others leave it out."], "caution": "Some of these results are doubtful; see the notes after them.", "values": {"magnetic_order": "antiferromagnetic", "kind_of_order_is_decided_in_this_method": true, "net_moment_μB_per_formula_unit": 0.0, "site_moments_μB": {"Ti": [0.69, -0.69, 0.0]}, "with_spin_orbit": {"sizes_of_spin_moments_μB": {"Ti": {"from": 0.0, "to": 0.72}}}, "without_it_on_the_same_k_points": {"sizes_of_spin_moments_μB": {"Ti": {"from": 0.0, "to": 0.7}}}, "list_of_orders": [{"order": "the ground state's order (spins opposed in none of the Ti–Ti pairs at 2.81 Å and all at 2.90 Å)", "energy_meV_per_magnetic_atom": -20}, {"order": "spins opposed in 1/3 of the Ti–Ti pairs at 2.81 Å and 2/3 at 2.90 Å", "energy_meV_per_magnetic_atom": -18.4}, {"order": "spins opposed in 2/3 of the Ti–Ti pairs at 2.81 Å and 2/3 at 2.90 Å (0.3 μB on Ti)", "energy_meV_per_magnetic_atom": -1.1}, {"order": "spins opposed in all of the Ti–Ti pairs at 2.81 Å and all at 2.90 Å (0.3 μB on only 2/3 of the Ti)", "energy_meV_per_magnetic_atom": -1.0}, {"order": "no moments", "energy_meV_per_magnetic_atom": 0}]}, "structure": {"cell": {"a": 5.98, "c": 20.895}, "sites": [["Ti", "18h", 0.1644, 0.8356, 0.2196], ["Bi", "6c", 0, 0, 0.0991], ["Bi", "6c", 0, 0, 0.3332]], "relaxed_in": "r²SCAN", "starting_structure": "a calculated one, made by putting other elements into a structure from the Materials Project or the Crystallography Open Database and relaxing it with the learned potential PET-OMat"}, "ground_state": {"method": "r²SCAN", "program": "dft", "energy_above_hull_meV_per_atom": 20}, "notes_on_the_results": {"notes": ["By their coarse meshes of k-points, the list's energies can be several meV off.", "Spins are parallel out to 2.82 Å, and opposed in all of the Ti–Ti pairs at 2.95 Å and in all at 3.03 Å. The spins form alternating (012) layers, 2.4 Å apart. Only some starts reach its moments, and DFT often gives such a metal moments that the real one lacks, so this one's may not be real.", "This is the lowest state found from 15 collinear starts. The list's distances and energies, per magnetic atom, are from rougher runs with fewer k-points, on the structure relaxed from parallel spins. With the two compared states relaxed and with the full k-points, this state lies 26 meV per magnetic atom below the state without moments. The atoms that count as magnetic here are 2/3 of the Ti.", "In its magnetic order, a distortion strains the crystal by up to 1.0% and shifts atoms by up to 0.08 Å, which is averaged out in the structure that is given."]}}